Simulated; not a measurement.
{"guest": "Sc", "face": "TaSi₂(10-12)", "about": "Sc in place of Si, from the face inwards. That bears on whether it gathers at the face of a growing film of TaSi2, or is buried in it. The face was cut from the crystal with a = 4.80, c = 6.59 Å, with Si outermost.", "method": "Plane-wave PAW DFT in VASP 6.6.1, with its usual datasets at 450 eV. rev-vdW-DF2 made the structures, from the proposals of the learned potential PET-MAD. RPBE, BEEF-vdW and r²SCAN+rVV10 are single points on those, with all lengths scaled to each one's own lattice. The face is an ideal one, in a small cell with no other defect, and energies are electronic unless they say otherwise. The slab is Ta24Si52, 10.2 Å thick with its lowest 24 atoms held, in a cell of 1.02 nm² by 23.9 Å. Its k-mesh is 2×2 shifted for structures and 4×3 shifted for energies, which are extrapolated from a Gaussian smearing of 0.2 eV, and have a dipole correction. The slab's runs have no spin, and each state was tested for a magnet from one start in rev-vdW-DF2. As the clean slab relaxed, an atom moved by 0.37 Å from the ideal cut. Against rev-vdW-DF2's, lengths are +0.6% in RPBE, +0.0% in BEEF-vdW, -0.5% in r²SCAN+rVV10. The guest is counted from solid Sc, and the atom that it replaces from solid Si, which needn't be in equilibrium with this compound.", "search": "One Si atom was replaced in each of 4 of its planes. At each site, PET-MAD relaxed 32 starts up to 1.5 Å off the site, and DFT the lowest one or two that stayed within 2.4 Å of it and left the other atoms on theirs. Any structure in which whole planes of the film had slid was set aside, even if lower, since these values are for the unfaulted film. The guest may be lower between the atoms, on top of the face, or where a neighbour has filled the site, none of which is sought here, and nor is any barrier.", "known_errors": ["Our check against measurements, mostly quoted ones, had only lone atoms in pure metals, with no halogen and only two on a lattice site. It added the interstitials' zero-point energies. For the deepest H's energy against the enthalpy of solution in the bulk, in 14 cases (H), rev-vdW-DF2 was off by a mean 0.11 eV (24% of their mean size), and by 21% in the changes between them, which met our mark. The first figure is 42% in RPBE, 52% in BEEF-vdW and 23% in r²SCAN+rVV10. For the face's state against the deepest, beside the enthalpy of segregation, in 15 cases (C, S, Si and H), rev-vdW-DF2 was off by a mean 0.29 eV (23% of their mean size), and by 56% in the changes between them, which missed our mark. The first figure is 25% in RPBE, 25% in BEEF-vdW and 30% in r²SCAN+rVV10. Those on a lattice site were off by 0.70 eV (50%) and 0.75 eV (79%), against measurements that we had marked beforehand as weak.", "In random samples, the differences between a case's states and tops moved by a mean 0.01 eV (1% of their mean size) and at most 0.10 eV, in 174 cases, with two more k-points each way in rev-vdW-DF2. Lone atoms' formation energies then moved by a mean 0.01 eV (1% of their mean size) and at most 0.14 eV, in 171 cases. The Bader charges' grid wasn't tested.", "Our DFT code, a second code with its own datasets, differed on the energies between states and tops by a mean 0.02 eV (1% of their mean size) and at most 0.14 eV, in 122 cases, and in r²SCAN+rVV10 by a mean 0.02 eV (1% of their mean size) and at most 0.15 eV, in 122 cases. It didn't repeat the formation energies.", "On lattice sites, a larger slab moved those differences in rev-vdW-DF2 by a mean 0.11 eV (13% of their mean size) and at most 0.53 eV, in 18 cases, and the formation energies by a mean 0.09 eV (5% of their mean size) and at most 0.59 eV, in 20 cases.", "Between the atoms, a larger slab moved those differences in rev-vdW-DF2 by a mean 0.08 eV (4% of their mean size) and at most 0.37 eV, in 9 cases, and the formation energies by a mean 0.05 eV (4% of their mean size) and at most 0.20 eV, in 9 cases.", "With three times the starts, on the same potential, 1 of 119 states and 1 of 15 tops were new or over 0.05 eV lower."], "sites": [{"site_under_the_outermost_atoms_Å": 0.0, "the_guest_lies": "in the site", "formation_energy_eV": {"rev-vdW-DF2": 0.44, "RPBE": 0.53, "BEEF-vdW": 0.47, "r²SCAN+rVV10": 0.52, "range": "0.09 eV, 18% of their mean size", "signs": "agree"}, "energy_over_that_at_4.2_Å_eV": {"rev-vdW-DF2": -0.81, "RPBE": -0.87, "BEEF-vdW": -0.9, "r²SCAN+rVV10": -0.87, "range": "0.09 eV, 10% of their mean size", "signs": "agree"}, "in_rev-vdW-DF2": {"move_off_the_site_Å": 0.66, "height_over_the_clean_face's_outermost_atoms_Å": 0.51, "nearest_neighbours_Å": {"Si": [2.69, 2.93, 2.95], "Ta": [2.87, 2.9, 3.22]}, "bader_charge_e": 1.09, "largest_move_of_a_film_atom_Å": 0.17, "it_and_its_neighbours_Å": "Sc 0.00 0.00 0.51; Si -0.92 -0.65 -1.93; Ta 1.49 -1.70 -1.25; Ta -2.24 1.27 -0.83; Si 0.22 2.30 -1.30; Si -0.88 -2.68 -0.33; Ta 2.67 1.24 -0.79"}}, {"site_under_the_outermost_atoms_Å": 0.4, "the_guest_lies": "in the site", "formation_energy_eV": {"rev-vdW-DF2": 0.03, "RPBE": 0.08, "BEEF-vdW": 0.03, "r²SCAN+rVV10": 0.0, "range": "0.08 eV, of values near zero", "signs": "too near zero to tell"}, "energy_over_that_at_4.2_Å_eV": {"rev-vdW-DF2": -1.23, "RPBE": -1.32, "BEEF-vdW": -1.34, "r²SCAN+rVV10": -1.4, "range": "0.17 eV, 13% of their mean size", "signs": "agree"}, "in_rev-vdW-DF2": {"move_off_the_site_Å": 0.52, "height_over_the_clean_face's_outermost_atoms_Å": 0.14, "nearest_neighbours_Å": {"Si": [2.77, 2.81, 3.07, 3.21], "Ta": [2.9, 3.07, 3.09]}, "bader_charge_e": 1.17, "largest_move_of_a_film_atom_Å": 0.14, "it_and_its_neighbours_Å": "Sc 0.00 0.00 0.14; Si 0.98 -0.97 -2.26; Si -0.13 1.89 -1.93; Ta 2.32 1.00 -1.28; Ta -1.42 -2.09 -1.59; Si 1.06 2.88 0.03; Ta -2.58 0.96 -1.26; Si 1.00 -2.95 -0.63"}}, {"site_under_the_outermost_atoms_Å": 1.9, "the_guest_lies": "in the site", "formation_energy_eV": {"rev-vdW-DF2": 1.58, "RPBE": 1.77, "BEEF-vdW": 1.7, "r²SCAN+rVV10": 1.76, "range": "0.19 eV, 11% of their mean size", "signs": "agree"}, "energy_over_that_at_4.2_Å_eV": {"rev-vdW-DF2": 0.33, "RPBE": 0.36, "BEEF-vdW": 0.33, "r²SCAN+rVV10": 0.36, "range": "0.03 eV, 9% of their mean size", "signs": "agree"}, "in_rev-vdW-DF2": {"move_off_the_site_Å": 0.11, "height_over_the_clean_face's_outermost_atoms_Å": -1.94, "nearest_neighbours_Å": {"Si": [2.68, 2.69, 2.71, 2.77, 2.81, 3.19, 3.25, 3.26], "Ta": [2.7, 2.77, 2.81, 2.84, 2.92]}, "bader_charge_e": 1.18, "largest_move_of_a_film_atom_Å": 0.24, "it_and_its_neighbours_Å": "Sc 0.00 0.00 -1.94; Si -1.21 -1.97 -3.30; Si 1.21 1.10 0.19; Ta -1.27 1.98 -0.61; Si 0.00 -2.15 -0.29; Ta 1.24 -0.90 -4.25; Si 2.34 1.12 -2.93; Ta 2.45 -1.08 -1.09; Si -2.41 1.14 -2.83; Ta -2.48 -1.13 -1.15; Ta -0.02 2.27 -3.78; Si 1.13 -2.96 -2.32; Si 1.12 3.01 -1.40; Si -1.23 0.25 -4.95"}}, {"site_under_the_outermost_atoms_Å": 4.2, "the_guest_lies": "in the site", "formation_energy_eV": {"rev-vdW-DF2": 1.25, "RPBE": 1.41, "BEEF-vdW": 1.37, "r²SCAN+rVV10": 1.4, "range": "0.16 eV, 12% of their mean size", "signs": "agree"}, "in_rev-vdW-DF2": {"move_off_the_site_Å": 0.14, "height_over_the_clean_face's_outermost_atoms_Å": -4.04, "nearest_neighbours_Å": {"Si": [2.67, 2.69, 2.72, 2.77, 2.79, 3.18, 3.2, 3.2], "Ta": [2.79, 2.81, 2.83, 2.88, 2.89]}, "bader_charge_e": 1.23, "largest_move_of_a_film_atom_Å": 0.34, "it_and_its_neighbours_Å": "Sc 0.00 0.00 -4.04; Si 0.08 2.55 -3.23; Si 1.25 -1.87 -5.51; Si -0.05 -2.12 -2.33; Si 2.37 1.07 -4.98; Si -2.41 1.03 -4.98; Ta -1.22 -0.85 -6.41; Ta 0.00 0.33 -1.25; Ta 2.48 -1.13 -3.27; Ta -2.51 -1.12 -3.20; Ta 0.02 2.23 -5.88; Si -2.32 1.35 -2.33; Si 2.34 1.32 -2.30; Si -1.16 -2.94 -4.56"}}], "run_times": ["rev-vdW-DF2 single points on a crystal at several volumes in VASP, 3 runs (2 to 9 atoms): 395 to 716 s each on 16 vCPUs (AMD EPYC).", "RPBE single points on a crystal at several volumes in VASP, 3 runs (2 to 9 atoms): 23 to 119 s each on 16 vCPUs (AMD EPYC).", "BEEF-vdW single points on a crystal at several volumes in VASP, 3 runs (2 to 9 atoms): 395 to 758 s each on 16 vCPUs (AMD EPYC).", "r²SCAN+rVV10 single points on a crystal at several volumes in VASP, 3 runs (2 to 9 atoms): 231 to 454 s each on 16 vCPUs (AMD EPYC).", "a search with the learned potential PET-MAD, 5 runs (76 atoms): 57 to 108 s each on 16 vCPUs (AMD EPYC, Intel Xeon).", "rev-vdW-DF2 relaxation of a slab in VASP, with the learned potential PET-MAD choosing the steps, 6 runs (76 atoms): 544 to 1,204 s each on 16 vCPUs (AMD EPYC, Intel Xeon).", "rev-vdW-DF2 single point on a slab in VASP, with Bader's charges by critic2, 5 runs (76 atoms): 540 to 740 s each on 16 vCPUs (AMD EPYC, Intel Xeon).", "RPBE, BEEF-vdW and r²SCAN+rVV10 single points on a slab in VASP, 5 runs (76 atoms): 1,560 to 3,258 s each on 16 vCPUs (AMD EPYC, Intel Xeon).", "rev-vdW-DF2 test for spin in VASP, 5 runs (76 atoms): 762 to 1,124 s each on 16 vCPUs (AMD EPYC, Intel Xeon)."]}